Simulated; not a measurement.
{"formula": "HgPtCl5", "space_group": "C2/c", "property": "Bader charges", "method": {"name": "r²SCAN+rVV10, with Bader's analysis of the density", "program": "our DFT code", "known_error": "In our tests on over 100 crystals, our DFT code's and VASP's mean charges of an element differed by 0.01 e in the median, and by about 0.3 e at most, in perchlorates, where our DFT code's match a calculation with all the electrons."}, "notes": ["Sites are numbered by element in the order of the structure's list, and are given only where an element's atoms differ by 0.05 e or more.", "A Bader charge is not an oxidation state: in a salt it's usually smaller, and in an alloy it also counts how the atoms share the space.", "Our own script averages the atoms' charges, and gives any maximum of the density on a bond between two like atoms of a non-metal or metalloid to those atoms.", "Electrons between the atoms, as in an electride, count as an atom's unless the density has a maximum there.", "The values leave out spin–orbit coupling."], "caution": "The crystal's structure or ground state is in some doubt; see the notes after the results.", "values": {"mean_charges_e": {"Hg": 0.92, "Pt": 0.89, "Cl": -0.36}, "charges_of_unlike_sites_e": {"Cl1": -0.33, "Cl2": -0.32, "Cl3": -0.42}, "mean_basin_volumes_Å3": {"Hg": 22.4, "Pt": 15.8, "Cl": 26.4}}, "structure": {"cell": {"a": 12.157, "b": 6.195, "c": 9.712, "beta": 111.47}, "sites": [["Hg", "4e", 0, 0.446, 0.25], ["Pt", "4a", 0, 0, 0], ["Cl", "4e", 0, 0.8613, 0.25], ["Cl", "8f", 0.117, 0.2946, 0.4999], ["Cl", "8f", 0.1644, 0.1999, 0.1418]], "relaxed_in": "r²SCAN+rVV10", "starting_structure": "a calculated one from the Alexandria database"}, "ground_state": {"method": "r²SCAN+rVV10", "program": "our DFT code", "energy_above_hull_meV_per_atom": 87, "magnetic_order": "none"}, "notes_on_the_results": {"notes": ["The remaining notes are on the crystal's structure and ground state.", "The crystal's relaxation moved far from the starting structure.", "The ground state's bands, in r²SCAN+rVV10, touch or overlap only slightly, and that functional can close a real gap."]}, "run_times": {"this_property": ["Our DFT code, r²SCAN+rVV10 single point with Bader charges (14 atoms, 288 k-points): 11 s on 16 vCPUs (AMD EPYC)."]}}